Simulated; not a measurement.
{"capacitor": "A film of tetragonal (P4mm) PbZr₀.₅Ti₀.₅O₃ (001), 17 cation planes thick, ending in PbO, at the polar bulk's lattice, between Ni-ended NiAl(001) electrodes", "model": "It's a periodic stack at 0 K, which starts as one domain with abrupt, coherent interfaces, though the search may move their outermost anions. One slab of the electrode joins the film's top to the next image's bottom, which shorts the capacitor. The cell's area is 31.8 Å², each plane has 2 of the film's cations, and the electrodes are strained onto it. The alloy is one ordered arrangement, with the same composition in every layer, so its gap can differ from a random alloy's. All but three planes at each face of the film move sideways as one, so in its middle the octahedra can't tilt, nor the film polarise in its plane. Each electrode is centred on the fourfold axis of a simple perovskite's cell, and the stack is held to whatever symmetry it has.", "method": "Plane-wave PAW DFT in VASP 6.6.1 at 520 eV, with 3 irreducible k-points, Gaussian smearing of 0.15 eV and no spin. For each face the learned potential PET-MAD proposed structures, from the registries that keep a simple perovskite's fourfold axis, at one orientation of the electrode. Where it found several low ones, they were ranked by three DFT steps each, in a film of 9 cation planes whose middle was held as in the bulk. The whole stack's atoms and its third cell vector were then relaxed in r²SCAN+rVV10, with PET-MAD proposing the steps. Every other method is a single point on that structure. A barrier is the distance from the Fermi level to the film's band edge, extrapolated to its outermost cations along the straight line of the electrostatic potential at its middle's atoms, whose slope is the field. In a polar (001) fluorite that line is fitted with a tail from each face, which falls to 31% a plane, so its field is the one that the middle would have without the faces' distortions. r²SCAN+rVV10's edges are those of a crystal that repeats the film's middle, on a Γ-centred mesh and without spin–orbit coupling. Each other method's edges are those, moved by its difference from r²SCAN+rVV10 in the bulk. r²SCAN+rVV10, PBEsol, LDA and RPBE, whose gaps are too small, are each self-consistent in the whole stack. The values with HSE06's edges keep r²SCAN+rVV10's potential and Fermi level in the stack. HSE06's shift of the bulk's edges is calculated with the PAW file Pb_d, and everything else with Pb_d_GW. The polarisation is the Berry phase of the crystal that repeats the middle, and the displacement field adds the electrons' response to the film's field, by PBEsol's optical permittivity. A layer's offset is null where it lacks a fifth or more of the bulk's anions. A contact is a pair within 1.2 times the sum of its covalent radii, and isn't a bond where anions lie between two metals.", "known_errors": "These ideal interfaces miss our marks against measured ones, which are rough, oxidised and full of defects. Our 52 barriers with HSE06's edges are a mean of 0.6 eV (28%) off, counting three that we couldn't calculate as wholly wrong, and their changes between electrodes 0.47 eV (94%), with 71% of signs right. In GaN the Fermi level always came out too near the valence band, by up to 1.2 eV. In our own tests, HSE06 in the whole stack differed from its edges alone by a mean of 0.15 eV, and by up to 0.7 (25%). An electrode twice as thick moved two stacks' barriers by up to 0.07 eV (3%), and Quantum ESPRESSO matched VASP's PBEsol barriers to a mean of 0.01 eV (under 1%). The barriers' changes on switching also miss our mark. Eight are a mean of 0.7 eV (130%) from measured ones, which is worse than guessing no change. SrRuO₃'s screening length on BaTiO₃ is 2.1 and 3.4 times two measured ones. An electrode twice as thick moved two stacks' changes by 0.05 eV (14 and 10%). Faces of nearly the same energy can have very different barriers, and the search can miss a lower one. Between HfO₂, Hf₀.₅Zr₀.₅O₂ and ZrO₂ on one electrode, beyond the usual shift between those films, 30% of the barriers differed by over 0.25 eV (14% of their mean), and the worst by 2.5 eV, which can reverse the change on switching. So such a difference may come from the face that was found, and not from the film or electrode.", "numerical_checks": "The relaxation took 6 DFT points, and left a largest force of 0.021 eV/Å. A single point with spin ended with moments of up to 0.55 µB, on Ni, and an energy 0.038 eV a cell lower. A finer k-mesh moves PBEsol's barriers by up to 0.009 eV (0.4% of its gap), and the voltage across the film from -0.682 to -0.684 V (by 0%). Spin moves r²SCAN+rVV10's barriers by up to 0.015 eV (0.5% of its gap), and the voltage across the film from -0.722 to -0.747 V (by 4%).", "the_film's_bulk": {"lattice": "stress-free", "atoms_in_its_cell": 10, "that_cell's_r²SCAN+rVV10_edges_A": [5.64, 5.64, 4.257], "angles_deg": [90.0, 90.0, 90.0], "gaps_eV": {"r²SCAN+rVV10": 2.8, "PBEsol": 2.39, "LDA": 2.34, "RPBE": 2.49, "TASK": 3.41, "HSE06": 3.51}, "the_polar_phase's_r²SCAN+rVV10_polarisation_across_the_film_uC_per_cm2": 84.5, "its_PBEsol_optical_permittivity": 6.25}, "the_electrodes": {"crystal": "CsCl-type NiAl", "face": "Ni-ended NiAl(001)", "r²SCAN+rVV10_bulk_a_b_c_A": [2.857, 2.857, 2.857], "principal_strains_to_fit_the_film_percent": [-1.3, -1.3], "atomic_planes": 7, "atoms_in_its_first_plane": {"Ni": 4}}, "on_switching": {"about": "The downward state is the upward one inverted. Each electrode keeps one registry in both polarities, but its bonding can change. Symmetry holds its faces, which may be at a saddle point. The effective screening length is ε₀ times the barrier's change over the displacement field's, and is negative where that bonding outweighs the imperfect screening.", "either_electrode": {"electron_barrier_with_the_polarisation_pointing_away_less_towards_it_eV": {"r²SCAN+rVV10": 0.72, "PBEsol": 0.68, "LDA": 0.7, "RPBE": 0.71, "the_methods_agree_in_sign": "yes", "PBEsol_on_a_finer_k-mesh": 0.68, "r²SCAN+rVV10_with_spin": 0.75}, "r²SCAN+rVV10_effective_screening_length_A": 0.041}}, "polarised_upwards": {"outcome": "It stays polar, with 94% of the bulk's polarisation across its middle.", "between_the_outermost_cation_planes_A": 33.65, "barriers_at_the_bottom_and_top_eV": {"HSE06's edges on r²SCAN+rVV10's line-up": {"for_electrons": [1.8, 1.08], "for_holes": [1.72, 2.44]}, "r²SCAN+rVV10": {"for_electrons": [1.5, 0.78], "for_holes": [1.31, 2.04]}, "PBEsol": {"for_electrons": [1.27, 0.59], "for_holes": [1.13, 1.81]}, "LDA": {"for_electrons": [1.23, 0.54], "for_holes": [1.11, 1.81]}, "RPBE": {"for_electrons": [1.32, 0.62], "for_holes": [1.17, 1.88]}, "PBEsol_on_a_finer_k-mesh": {"for_electrons": [1.26, 0.58], "for_holes": [1.14, 1.82]}, "r²SCAN+rVV10_with_spin": {"for_electrons": [1.51, 0.76], "for_holes": [1.3, 2.05]}}, "upward_field_in_the_film_MV_per_cm": {"r²SCAN+rVV10": -2.1, "PBEsol": -2.0, "LDA": -2.1, "RPBE": -2.1}, "r²SCAN+rVV10_in_the_middle": {"upward_polarisation_of_its_structure_at_no_field_uC_per_cm2": 79.8, "upward_displacement_field_uC_per_cm2": 78.6, "strain_across_the_film_percent": -0.4}, "r²SCAN+rVV10_cation_planes_from_the_bottom": {"height_A": [0.0, 1.82, 4.16, 6.06, 8.39, 10.3, 12.63, 14.54, 16.87, 18.78, 21.11, 23.02, 25.35, 27.27, 29.57, 31.5, 33.65], "cations'_offset_above_their_layer's_anions_A": [0.5, 0.29, 0.46, 0.33, 0.45, 0.34, 0.45, 0.34, 0.45, 0.34, 0.45, 0.34, 0.45, 0.34, 0.43, 0.36, 0.24], "that_offset_in_the_bulk_A": [0.48, 0.36, 0.48, 0.36, 0.48, 0.36, 0.48, 0.36, 0.48, 0.36, 0.48, 0.36, 0.48, 0.36, 0.48, 0.36, 0.48], "states_at_the_Fermi_level_per_eV_and_cation": [0.054, 0.02, 0.00085, 0.00052, 4.4e-05, 2.9e-05, 1.5e-06, 1.8e-06, 3.3e-06, 1.9e-06, 3.8e-05, 5.2e-05, 0.00047, 0.00076, 0.0096, 0.022, 0.13], "cations'_mean_Bader_charge_e": [1.34, 2.46, 1.4, 2.46, 1.4, 2.46, 1.4, 2.46, 1.4, 2.46, 1.4, 2.46, 1.4, 2.46, 1.4, 2.45, 0.93]}, "r²SCAN+rVV10_interfaces": {"bottom": {"outermost_cations_to_the_electrode's_first_plane_A": 2.43, "that_plane's_buckling_A": 0.25, "outermost_non-metals'_heights_beyond_those_cations_A": {"O": [0.45, 0.56]}, "contacts_from_the_film_to_the_electrode": [{"pair": "O–Ni", "per_nm2": 6.3, "shortest_and_mean_A": [1.78, 1.81]}, {"pair": "Pb–Ni", "per_nm2": 6.3, "shortest_and_mean_A": [2.54, 2.54]}], "Bader_charge_of_the_electrode's_nearer_half_e_per_nm2": 2.06, "outermost_non-metals'_mean_Bader_charges_e": {"O": -1.17}, "search": "PET-MAD relaxed 8 structures, and DFT tried 2. In J/m² over the chosen one, as the mean of both polarities, they had 0.00, 0.32 in r²SCAN+rVV10, roughly, and 0.00, 0.19 on PET-MAD."}, "top": {"outermost_cations_to_the_electrode's_first_plane_A": 2.25, "that_plane's_buckling_A": 0.42, "outermost_non-metals'_heights_beyond_those_cations_A": {"O": [-0.36, -0.13]}, "contacts_from_the_film_to_the_electrode": [{"pair": "O–Ni", "per_nm2": 3.1, "shortest_and_mean_A": [2.14, 2.14]}, {"pair": "Pb–Ni", "per_nm2": 6.3, "shortest_and_mean_A": [2.43, 2.43]}], "Bader_charge_of_the_electrode's_nearer_half_e_per_nm2": -0.53, "outermost_non-metals'_mean_Bader_charges_e": {"O": -1.23}, "search": "PET-MAD relaxed 8 structures, and DFT tried 2. In J/m² over the chosen one, as the mean of both polarities, they had 0.00, 0.32 in r²SCAN+rVV10, roughly, and 0.00, 0.19 on PET-MAD."}}, "r²SCAN+rVV10_structure": {"formula": "O50Pb18Ti8Zr8Ni16Al12", "cell_A": [[5.64, 0.0, 0.0], [0.0, 5.64, 0.0], [0.0, 0.0, 46.878]], "only_these_atoms_are_printed": "those from 0.7 Å inside the outermost cations' planes to 3.7 Å outside", "atoms_x_y_z_A": "Ni 0.00 0.00 -2.54; Ni 2.82 2.82 -2.54; Ni 0.00 2.82 -2.33; Ni 2.82 0.00 -2.29; O 0.00 2.82 -0.56; O 2.82 0.00 -0.45; Pb 0.00 0.00 0.00; Pb 2.82 2.82 0.00; O 0.00 2.82 33.29; O 2.82 0.00 33.52; Pb 0.00 0.00 33.65; Pb 2.82 2.82 33.65; Ni 2.82 0.00 35.66; Ni 0.00 2.82 35.78; Ni 0.00 0.00 36.08; Ni 2.82 2.82 36.08; Al 1.41 1.41 37.27; Al 1.41 4.23 37.27; Al 4.23 1.41 37.27; Al 4.23 4.23 37.27"}}, "run_times": ["r²SCAN+rVV10 relaxation of the film's bulk crystal in VASP (10 atoms): 1,257 s on 32 vCPUs (AMD EPYC).", "r²SCAN+rVV10, PBEsol, LDA, RPBE, TASK band edges of the film's bulk crystal in VASP (10 atoms): 85 s on 32 vCPUs (Intel Xeon).", "r²SCAN+rVV10, HSE06 band edges of the film's bulk crystal in VASP (10 atoms): 693 s on 32 vCPUs (Intel Xeon).", "r²SCAN+rVV10 Berry phases and PBEsol optical permittivity of the film's bulk crystal in VASP (10 atoms): 936 s on 32 vCPUs (AMD EPYC).", "r²SCAN+rVV10 relaxation of an electrode's bulk crystal in VASP (2 atoms): 205 s on 16 vCPUs (AMD EPYC).", "search for an interface's structure with the learned potential PET-MAD, 2 runs (62 atoms): 32 to 47 s each on 8 vCPUs (AMD EPYC).", "first relaxation of a capacitor with the learned potential PET-MAD, 3 runs (72 to 112 atoms): 12 to 23 s each on 8 vCPUs (AMD EPYC).", "r²SCAN+rVV10 relaxation of a capacitor in VASP, with steps from PET-MAD, 3 runs (72 to 112 atoms): 1,113 to 3,530 s each on 32 vCPUs (AMD EPYC).", "r²SCAN+rVV10 single point of a capacitor in VASP, with Bader charges by critic2 (112 atoms): 1,021 s on 32 vCPUs (AMD EPYC).", "PBEsol, LDA, RPBE single points of a capacitor in VASP (112 atoms): 1,098 s on 32 vCPUs (AMD EPYC).", "PBEsol single point of a capacitor in VASP (112 atoms): 702 s on 32 vCPUs (AMD EPYC).", "r²SCAN+rVV10 single point of a capacitor with spin in VASP (112 atoms): 2,451 s on 32 vCPUs (Intel Xeon).", "single points of a capacitor in VASP, with no result: 1,581 s on 32 vCPUs (AMD EPYC).", "r²SCAN+rVV10 band edges and Berry phase of a crystal that repeats the film's middle in VASP (10 atoms): 81 s on 32 vCPUs (Intel Xeon)."]}